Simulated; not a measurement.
{"formula": "Mg4RuPtSi2", "space_group": "P-6m2", "property": "electric field gradients and quadrupole couplings", "method": {"name": "r²SCAN", "program": "dft", "known_error": "These runs use's own PAW data, which differ from the ground state's."}, "notes": ["The gradients are for atoms at rest. Vzz is the tensor's principal value of largest size. A coupling is the size of eQVzz/h, for the isotope's tabulated quadrupole moment Q (Stone, IAEA, INDC(NDS)-0833, 2021). A site's number counts its element's sites in the structure's order.", "Spin–orbit coupling is left out, which can move the gradients at and beside Pt. In our tests it moved some heavy elements' by next to nothing, and Bi's in Bi₂Se₃ by over half.", "We haven't compared a gradient at Pt with measurement, so the known error doesn't cover it."], "structure": {"cell": {"a": 4.189, "c": 8.893}, "sites": [["Mg", "2g", 0, 0, 0.3319], ["Mg", "2h", "1/3", "2/3", 0.1623], ["Ru", "1a", 0, 0, 0], ["Pt", "1d", "1/3", "2/3", 0.5], ["Si", "1e", "2/3", "1/3", 0], ["Si", "1f", "2/3", "1/3", 0.5]], "relaxed_in": "r²SCAN", "starting_structure": "a calculated one from the Open Quantum Materials Database"}, "values": {"sites": {"Mg1": {"Vzz_1e21_V_per_m2": -0.97, "asymmetry": 0.0, "isotope": "25Mg", "quadrupole_coupling_size_MHz": 4.66, "highest_NQR_line_MHz": 1.4}, "Mg2": {"Vzz_1e21_V_per_m2": 0.71, "asymmetry": 0.0, "isotope": "25Mg", "quadrupole_coupling_size_MHz": 3.43, "highest_NQR_line_MHz": 1.03}, "Ru": {"Vzz_1e21_V_per_m2": -6.81, "asymmetry": 0.0, "isotope": "101Ru", "quadrupole_coupling_size_MHz": 75.8, "highest_NQR_line_MHz": 22.7}, "Pt": {"Vzz_1e21_V_per_m2": 12.4, "asymmetry": 0.0, "Vzz_axis": "along c"}, "Si1": {"Vzz_1e21_V_per_m2": 7.52, "asymmetry": 0.0}, "Si2": {"Vzz_1e21_V_per_m2": 6.37, "asymmetry": 0.0}}}, "ground_state": {"method": "r²SCAN", "program": "dft", "energy_above_hull_meV_per_atom": 8, "magnetic_order": "none"}, "notes_on_the_results": {"notes": ["By Löwdin's projections in the DFT code, Pt's d orbitals hold 9.19 electrons, and dxy + dx²−y² − (dxz + dyz)/2 − dz² is −0.08, with z along the axis of Vzz. These counts move charge from anions to cations, so they compare only between sites with like neighbours, and to about 0.03 electron. A positive imbalance makes Vzz more positive, but uneven p orbitals, which aren't counted, often outweigh it.", "The gradient at Pt is what is left of large parts that cancel.", "At Mg1, Mg2, Ru, Si1 and Si2, a coarser mesh of k-points may change the gradient by up to a quarter, or by 0.04 × 10²¹ V/m² where it is small."]}, "run_times": {"this_property": ["r²SCAN single point with electric field gradients (8 atoms, 3,600 k-points): 2.0 min on 4 vCPUs (Intel Xeon).", "r²SCAN single point with electric field gradients on a coarser k-mesh as a check (8 atoms, 1,575 k-points): 63 s on 4 vCPUs (Intel Xeon).", "r²SCAN single point (8 atoms, 864 k-points): 22 s on 4 vCPUs (AMD EPYC).", "Together these used 14 vCPU-minutes."]}}